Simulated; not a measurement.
{"formula": "BPO4", "space_group": "I-4", "property": "an insulator's quasiparticle gap, as photoemission measures it", "method": {"name": "a repeat of G₀W₀, starting from the crystal as relaxed in r²SCAN", "program": "VASP 6.6.1", "settings": {"start": "r²SCAN"}, "as_run": ["G₀W₀ was repeated only on a coarser k-mesh and with the smaller bases, with no estimate of the repeat's own error. The corrections for finer meshes and for the largest basis are our DFT code's in both results, and are unchecked."], "by_quantity": ["band gap, least direct gap: G₀W₀ from r²SCAN"], "the_first_calculation_in_general": "One step of many-body perturbation theory corrects a starting functional's band edges for screened exchange and correlation. Excitons, phonons and spin–orbit coupling, which usually lower absorption edges, are left out. Started from r²SCAN it averaged 0.1 eV above 24 simple solids' measured gaps, and started from HSE06 0.3, scattering by 0.2. From r²SCAN, shallow filled d levels left gaps too narrow, by 1.4 eV in CuCl and 0.5 in ZnO, probably partly because our basis is incomplete. Our DFT code calculates the quasiparticle levels. Our own scripts extrapolate them in plane waves and k-points, interpolate the corrections onto the crystal's denser bands, and for heavy atoms may estimate spin–orbit coupling from its effect in r²SCAN."}, "notes": ["VASP repeated G₀W₀ from r²SCAN on the ground state's structure, with its own PAW files, on 64 k-points. VASP also repeated the runs that extrapolate the basis, up to a cutoff of 260 eV in the screening, on a coarse mesh. The corrections for finer meshes and higher cutoffs are our DFT code's."], "caution": "Some of these results are doubtful; see the notes after them.", "values": {"band_gap_by_G₀W₀_from_r²SCAN_in_eV": 11.24, "least_direct_gap_by_G₀W₀_from_r²SCAN_in_eV": 11.5, "excess_of_the_least_direct_gap_over_the_band_gap_by_G₀W₀_from_r²SCAN_in_eV": 0.26}, "structure": {"cell": {"a": 4.352, "c": 6.659}, "sites": [["B", "2a", 0, 0, 0], ["P", "2c", 0, 0.5, 0.25], ["O", "8g", 0.1387, 0.2414, 0.1231]], "relaxed_in": "r²SCAN", "starting_structure": "a measured one from the Crystallography Open Database"}, "notes_on_the_results": {"notes": ["Band gap by G₀W₀: 11.24 eV with VASP's runs in place of those of our DFT code, against 11.26 from our DFT code alone. The least direct gap is 11.50 eV, against 11.52.", "G₀W₀ was repeated only on a coarser k-mesh and with the smaller bases, with no estimate of the repeat's own error. The corrections for finer meshes and for the largest basis are our DFT code's in both results, and are unchecked."]}, "run_times": {"this_calculation": ["VASP, G₀W₀@r²SCAN quasiparticle energies with their ground state, 4 runs (6 atoms): from 22 s (2×2×2 k-mesh, 160 bands, 100 eV screening cutoff) to 3.5 min (4×4×4 k-mesh, 160 bands, 100 eV screening cutoff) on 16 vCPUs, summing to 5.2 min."]}}